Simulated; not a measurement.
{"formula": "W3P", "space_group": "I-42m", "property": "relaxed structure and formation energy", "method": {"name": "r²SCAN", "program": "our DFT code", "known_error": "On compounds other than oxides and halides in our tests, it missed measured formation enthalpies by 0.06 eV per atom and volumes by 1.6% on average. Its competing phases and elements may have used any of our builds. Put on one zero, their energies agreed within 0.13 meV per atom in nine of ten, but about one magnetic run in fifty ended in another state."}, "notes": ["A learned potential took the relaxation's first steps, and DFT finished it. No distortion of lower symmetry was looked for, except any that an order of spins or orbitals brings, so the crystal may be unstable against one.", "The values with spin–orbit coupling rest on a further run, with no atom moved. All the others leave it out. In our tests on six compounds, our DFT code and VASP differed by 0.01 eV per atom on average in the coupling's effect on the formation energy.", "The hull is built from a list of measured and predicted phases of these elements, in the same method. Most of those were relaxed by a learned potential and then loosely by DFT, which in a few left the potential's cell as it was.", "In our tests the cohesive energies of 22 transition metals missed by 0.4 eV per atom on average, and a compound carries its elements' errors in proportion.", "The states at the Fermi level are averaged over about 0.1 eV.", "A label such as W1 counts that element's sites, in the structure's order.", "The formation energy is relative to bcc W and black P (measured enthalpies usually start from red P or else from white P, which lies higher).", "Our list of phases has no other structure of this formula, so none was compared."], "values": {"formation_energy_eV_per_atom": -0.11, "energy_above_hull_meV_per_atom": 104, "cohesive_energy_eV_per_atom": 6.93, "band_gap_eV": 0.0, "states_at_fermi_level_per_eV_per_atom": 0.57, "unenhanced_sommerfeld_coefficient_mJ_per_K2_per_mol_of_atoms": 1.34, "density_g_per_cm3": 16.63, "volume_Å3_per_atom": 14.54, "magnetic_order": "none", "formation_energy_with_spin_orbit_eV_per_atom": -0.086, "band_gap_with_spin_orbit_eV": 0.0, "states_at_fermi_level_with_spin_orbit_per_eV_per_atom": 0.58, "dimensions_of_bonding": 3, "is_polar": false, "nearest_neighbours_Å": {"W–P": 2.43}, "neighbours": {"W1": "4 P at 2.49 Å and 11 W at 2.80 to 3.19 Å", "W2": "2 P at 2.51 Å and 12 W at 2.61 to 3.16 Å", "W3": "2 P at 2.43 Å (113° apart) and 11 W at 2.79 to 3.19 Å [2 more P at 3.23 Å]", "P": "8 W (2 at 2.43, 4 at 2.49 and 2 at 2.51 Å) [PW₈ square antiprism]"}, "lowest_mixture_of_other_formulas": [{"formula": "WP", "space_group": "P-6m2", "share_of_atoms": 0.5, "formation_energy_eV_per_atom": -0.426, "structure_is_by_analogy": true}, {"formula": "W", "share_of_atoms": 0.5}], "energy_above_that_mixture_meV_per_atom": 104}, "measured": ["Measured on W3P (I-4): band gap 0 eV (a metal, no gap)."], "structure": {"cell": {"a": 9.824, "c": 4.822}, "sites": [["W", "8f", 0.3542, 0, 0], ["W", "8i", 0.0938, 0.0938, 0.2336], ["W", "8i", 0.1997, 0.1997, 0.7285], ["P", "8g", 0.2921, 0, 0.5]], "relaxed_in": "r²SCAN", "before_relaxation": {"source": "a calculated one from the Materials Project", "space_group": "I-4", "cell": {"a": 9.906, "c": 4.858}, "sites": [["W", "8g", 0.0041, 0.1451, 0.249], ["W", "8g", 0.0913, 0.5963, 0.018], ["W", "8g", 0.194, 0.7051, 0.5192], ["P", "8g", 0.0092, 0.2082, 0.7495]]}}, "notes_on_the_results": {"notes": ["The crystal's relaxation began in space group I-4 with 16 atoms in the primitive cell, and ended within 0.03 Å of the higher symmetry of space group I-42m.", "Through its 4 P, W1 shares edges with 5 W, and corners with 18 W (W–P–W 70 to 152°). Through their 2 P, W2 and W3 each share an edge with 1 W, and corners with 12 W (W–P–W 70 to 148°).", "The relaxed crystal is itself among the listed phases, one from the Materials Project, and the Materials Project or the COD lists a sample in that entry's space group, which needn't be the relaxed crystal's.", "No lower state came from starting with parallel spins."]}, "run_times": {"relaxation_and_ground_state": ["Our DFT code, r²SCAN single point, 4 runs (16 atoms): from 17 s (160 k-points, light settings) to 29 s (45 k-points, spin-polarised) on 4 vCPUs, summing to 88 s.", "Our DFT code, r²SCAN relaxation, 2 runs (16 atoms, 160 k-points): 62 s (5 steps) and 78 s (6 steps) on 4 vCPUs (Intel Xeon).", "Our DFT code, r²SCAN relaxation (16 atoms, 375 k-points, 4 steps): 3 s on one H100 GPU.", "Our DFT code, r²SCAN single point with band energies (16 atoms, 180 k-points, bands at 166 k-points): 97 s on 4 vCPUs (Intel Xeon 6975P-C).", "Our DFT code, r²SCAN single point with density of states (16 atoms, 81 k-points, 648-point k-mesh for the density of states): 40 s on 4 vCPUs (Intel Xeon 6975P-C).", "Our DFT code, r²SCAN+SOC single point with density of states (16 atoms, 81 k-points, 648-point k-mesh for the density of states): 4 s on one H100 GPU.", "Together these used 24 vCPU-minutes and 7 s of an H100."]}}